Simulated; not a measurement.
{"formula": "MgNpS3", "space_group": "P2_1/m", "property": "effective masses", "method": {"name": "r²SCAN without spin–orbit coupling or phonons, as the bare bands' conductivity masses, averaged over each edge's carriers at 300 K", "program": "The DFT code and BoltzTraP2 26.3.1", "known_error": "We have no test on magnets or on bands as narrow as its electrons', whose masses depend strongly on the functional, and whose real carriers often hop as small polarons."}, "notes": ["A carrier's mass is the harmonic mean over directions.", "The distance to the next band is the least at one k-point, among the states within 0.1 eV of the edge.", "The masses are averaged over magnetic domains.", "The moments are held in their order, which a real crystal may have lost at 300 K. Another order, even of nearly the same energy, can halve or double a heavy mass.", "In reality an actinide's 5f bands are much changed by spin–orbit coupling and by correlation, which are left out, so the figures for any edge that is made of them are only a rough guide.", "The remaining notes are on the crystal's structure and ground state.", "A partly filled 5f shell has several states in r²SCAN, and a calculation can end in one that is up to 0.1 eV per atom above the lowest, with another gap and another ranking of the magnetic orders.", "The ground state's moments on neptunium are the spins alone, without the orbital moments that spin–orbit coupling brings. The real moments on neptunium, and their order, may be quite different, or they may vanish.", "r²SCAN puts the filled 5f levels of neptunium too high and the empty ones too low, so the real gap may be much wider than r²SCAN's.", "r²SCAN can choose the wrong magnetic order, or give one to a crystal that really has none."], "caution": "Some of these results are doubtful; see the notes after them.", "structure": {"cell": {"a": 7.287, "b": 3.813, "c": 7.585, "beta": 95.39}, "sites": [["Mg", "2e", 0.1334, 0.25, 0.1637], ["Np", "2e", 0.6213, 0.25, 0.2711], ["S", "2e", 0.1033, 0.25, 0.8264], ["S", "2e", 0.3085, 0.25, 0.4703], ["S", "2e", 0.618, 0.25, 0.8812]], "relaxed_in": "r²SCAN", "starting_structure": "a calculated one from the Alexandria database"}, "values": {"electron_mass_mₑ": 11, "electron_masses_by_direction_mₑ": {"at 15° from [10−1]": 5.5, "along b": 20, "at 18° from [101]": 25}, "electron_density_of_states_mass_mₑ": 11, "effective_density_of_conduction_states_at_300_K_per_cm3": 8.7e+20, "distance_to_the_next_conduction_band_of_its_spin_eV": 0.04, "hole_mass_mₑ": 0.4, "hole_masses_by_direction_mₑ": {"at 8° from [10−1]": 0.21, "along b": 0.64, "at 10° from [101]": 0.9}, "hole_density_of_states_mass_mₑ": 0.46, "effective_density_of_valence_states_at_300_K_per_cm3": 7.8e+18, "distance_to_the_next_valence_band_of_its_spin_eV": 0.34}, "ground_state": {"method": "r²SCAN", "program": "dft", "energy_above_hull_meV_per_atom": 63, "magnetic_order": "antiferromagnetic"}, "notes_on_the_results": {"notes": ["The gap of these bands, 0.36 eV, is well under HSE06's, 1.15, so a light band's mass is probably too light.", "The magnetic cell is twice as large as the crystal's primitive cell. That folds the bands, so the next band can be the same one, brought from another wavevector."]}, "run_times": {"this_property": ["r²SCAN single point with band energies, 6 runs (20 atoms, 120 k-points, spin-polarised): from 90 s (bands at 1 k-point) to 4.4 min (bands at 320 k-points) on 16 vCPUs (Intel Xeon), summing to 18 min.", "BoltzTraP2, band interpolation and Boltzmann transport (20 atoms, 16 bands, 603 irreducible k-points): 8 s on 4 vCPUs (AMD EPYC).", "Together these used 4.9 vCPU-hours."]}}